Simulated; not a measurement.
{"formula": "V5Mn4Fe", "space_group": "P4/mmm", "property": "phonon-limited electrical resistivity", "method": {"name": "An attempt at harmonic phonons and their coupling to each spin's electrons by linear response in PBEsol, without spin–orbit coupling, and then at the Boltzmann equation with the spins held as they came out, whose result our own script scales to the converged plasma energies", "program": "dft"}, "notes": ["Its metals are perfectly ordered here, and a real alloy of them may not be. The resistivity is the ordered model's. Scattering by disorder is left out, and can far outweigh the phonons', so the disordered alloy's may be many times higher.", "Magnons and disorder of the spins are left out. They add to the resistivity and mix the two spins' currents, the more so the nearer the ordering temperature is, which isn't calculated here.", "These numbers are for spins that are held in order, which can itself make directions differ. If the real crystal orders only below 300 K, or not at all, then at 300 K its current isn't polarised, and any disordered moments may scatter more than the phonons do.", "It's in PBEsol since we don't run r²SCAN's linear response on magnets.", "The remaining notes are on the crystal's structure and ground state.", "r²SCAN puts the magnetic metals Cr, Fe and Co too low in energy beside many of their compounds, so one that has been made can seem unstable, most of all where that element is among its competing phases.", "r²SCAN can give a metal moments that are too large, or that the real one lacks, and can choose the wrong order.", "r²SCAN's large moments on V made several metals' volumes over 5% too large in our tests."], "caution": "Some of these results are doubtful; see the notes after them.", "structure": {"cell": {"a": 2.973, "c": 14.997}, "sites": [["V", "1a", 0, 0, 0], ["V", "2g", 0, 0, 0.2003], ["V", "2g", 0, 0, 0.4017], ["Mn", "2h", 0.5, 0.5, 0.0998], ["Mn", "2h", 0.5, 0.5, 0.2993], ["Fe", "1d", 0.5, 0.5, 0.5]], "relaxed_in": "r²SCAN", "starting_structure": "a calculated one from the Open Quantum Materials Database"}, "values": {"resistivity_300K_microohm_cm": null}, "ground_state": {"method": "r²SCAN", "program": "dft", "energy_above_hull_meV_per_atom": 6, "magnetic_order": "ferrimagnetic"}, "notes_on_the_results": {"notes": ["No value is given. PBEsol loses or turns 98% of its moments, so the response would be of another state than the ground state's. Either state may be the real one.", "Its moments change by 25% with the smearing and k-points of the linear response, so they are too fragile for it. The run's numbers follow all the same. They may be far off.", "The DFT code relaxed the crystal again in PBEsol, starting from the ground state's magnetic order, where its volume is 14.0% smaller. The moments within its atoms' spheres are 98% below the ground state's, and its net moment is 0.28 μB per formula unit, against the ground state's 1.68. Linear response gave its harmonic phonons and their coupling to each spin's electrons, on a mesh that stands for a supercell 11 Å wide.", "With the spins held as they came out, the Boltzmann equation gives a perfect crystal 16.6 μΩ cm from phonons at 300 K, as the inverse of its mean conductivity. It is 15.2 in the plane of a and b, and 20.4 along c. The mean free path, weighted by the current, is 13.9 nm.", "Carriers, in PBEsol: those of the majority spin have a plasma energy of 2.52 eV and 0.33 states per eV per atom, with λ = 0.57 and λ_tr = 0.47. Those of the minority have a plasma energy of 3.06 eV and 0.17 states per eV per atom, with λ = 0.23 and λ_tr = 0.22. λ_tr counts each collision by how much it turns the current.", "By Ziman's formula, each spin's conductivity goes as its plasma energy squared over λ_tr. If only phonons scatter, and no collision flips a spin, the current's spin polarisation is then −52%.", "By Drude's formula, the resistivity is scaled from the plasma energies on the Fermi surface's mesh to the converged ones. On half as many points along each axis of that mesh, it differs by up to 1%. For any spin that carries much of the current, the full mesh's density of states is within 3% of the converged one. The phonons' own mesh wasn't refined. At q = (0, 0, 0.5), q = (0.5, 0, 0.5) and q = (0.5, 0.5, 0.5) in the reciprocal axes of the cell that is given, where a distortion would double the primitive cell, the phonons are merely interpolated, so an instability there could be missed."], "on_the_method": {"known_error": "It leaves out magnons and disorder of the spins, and in our tests it gave 0.24 to 0.79 times the measured resistivities of seven magnets that are ordered at 300 K, and Fe's current a polarisation of 21%, against 77% measured in a film (arXiv:2412.20531). Those runs had passed the checks that this one failed."}}, "run_times": {"this_property": ["PBEsol single point, 2 runs (10 atoms, spin-polarised): 12 s (64 k-points) and 37 s (864 k-points) on 4 vCPUs (Intel Xeon).", "PBEsol relaxation (10 atoms, 324 k-points, spin-polarised, 7 steps): 17 s on 16 vCPUs (Intel Xeon).", "PBEsol DFPT electron–phonon coupling with its ground state and Boltzmann resistivity (10 atoms, 432 k-points, 16-point q-mesh, 8,192-point fine k- and q-mesh, spin-polarised): 56 min on 60 vCPUs (Intel Xeon).", "Together these used 56 vCPU-hours."]}}